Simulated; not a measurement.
{"formula": "Sb3AsS6", "space_group": "Cmc2_1", "property": "second-order optical susceptibility", "method": {"name": "r²SCAN perturbation theory to third order, for the electrons at low frequency with the ions held, on the structure from r²SCAN+rVV10", "program": "The DFT code, with our own scripts for the figures over directions", "known_error": "In our tests on 17 crystals with gaps over 1.5 eV in r²SCAN, a main entry was typically 15% from the one measured with infrared light and at worst 3 times it, in NaNO₂, and small entries were far rougher."}, "notes": ["The response has local fields but no excitons, and keeps r²SCAN's own gap, which is about 1.7 eV on its k-mesh, though a mesh can miss the band edges.", "d is half of χ⁽²⁾, in Voigt's notation with x, y and z along a, b and c. Symmetry, and Kleinman's at low frequency, gives the entries that aren't listed, and all change sign in the inverted crystal.", "A powder's d is Kurtz and Perry's root mean square over orientations, which ignores phase matching. The largest d is a size, without its sign.", "The values leave out spin–orbit coupling.", "The remaining notes are on the crystal's structure and ground state.", "The gap in r²SCAN+rVV10 is typically 20 to 30% too narrow, by our tests."], "caution": "Some of these results are doubtful; see the notes after them.", "structure": {"cell": {"a": 10.45, "b": 15.54, "c": 6.658}, "sites": [["Sb", "4a", 0, 0.1093, 0], ["Sb", "8b", 0.1907, 0.3799, 0.103], ["As", "4a", 0, 0.3273, 0.529], ["S", "4a", 0, 0.2544, 0.8337], ["S", "4a", 0, 0.4619, 0.2236], ["S", "8b", 0.1625, 0.2635, 0.3622], ["S", "8b", 0.17, 0.029, 0.8213]], "relaxed_in": "r²SCAN+rVV10", "starting_structure": "a calculated one from the Alexandria database"}, "values": {"powder_d_pm_per_V": 35.5, "largest_d_with_pump_and_harmonic_polarised_alike_pm_per_V": 44.5, "light_polarised_for_that_d": "at θ = 46° from z and φ = 90° from x", "d_pm_per_V": {"d32": -32.2, "d33": -29.2, "d31": -28.5}, "refractive_indices_for_light_polarised": {"along a": 2.896, "along b": 2.902, "along c": 2.847}, "miller_ratio_pm_per_V": 0.091}, "ground_state": {"method": "r²SCAN+rVV10", "program": "dft", "energy_above_hull_meV_per_atom": 102, "magnetic_order": "none"}, "notes_on_the_results": {"notes": ["Miller's ratio is the powder's d over the cube of the mean linear susceptibility. The run bounds its own numerical error at 0.10 pm/V in an entry of d.", "A polar vibration, at 16i cm⁻¹, is too near zero to tell whether the crystal would distort.", "The remaining notes are on the crystal's structure and ground state.", "The crystal's relaxation moved far from the starting structure.", "Another structure of this formula, one from the Materials Project in space group Pmc2_1, whose strongest bonds, judged by their lengths, form chains, lies 82 meV per atom below the crystal."]}, "run_times": {"this_property": ["r²SCAN DFPT Raman tensors and χ⁽²⁾ with their ground state (20 atoms, 36 k-points, further k-points of its own for the field's response): 11 min on 16 vCPUs (Intel Xeon)."]}}